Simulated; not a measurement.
{"formula": "Sr4Te2SeS", "space_group": "P2/m", "property": "electric field gradients and quadrupole couplings", "method": {"name": "r²SCAN+rVV10", "program": "dft", "known_error": "In our tests on 74 crystals, 83 quadrupole couplings of various elements lay typically 10% from the measured ones, and within 25% four times in five, though small ones can be far off."}, "notes": ["The gradients are for atoms at rest. Vzz is the tensor's principal value of largest size. A coupling is the size of eQVzz/h, for the isotope's tabulated quadrupole moment Q (Stone, IAEA, INDC(NDS)-0833, 2021). A site's number counts its element's sites in the structure's order.", "Spin–orbit coupling is left out, which can move the gradients at and beside Te. In our tests it moved some heavy elements' by next to nothing, and Bi's in Bi₂Se₃ by over half.", "The remaining notes are on the crystal's structure and ground state.", "The gap in r²SCAN+rVV10 is typically 20 to 30% too narrow, by our tests.", "With spin–orbit coupling a gap in r²SCAN+rVV10 is usually too narrow, so it needn't be nearer the real one than the gap without."], "structure": {"cell": {"a": 7.82, "b": 4.514, "c": 7.861, "beta": 109.36}, "sites": [["Sr", "2m", 0.2478, 0, 0.7316], ["Sr", "2n", 0.2606, 0.5, 0.2706], ["Te", "1a", 0, 0, 0], ["Te", "1e", 0.5, 0.5, 0], ["Se", "1f", 0, 0.5, 0.5], ["S", "1g", 0.5, 0, 0.5]], "relaxed_in": "r²SCAN+rVV10", "starting_structure": "a calculated one from the Alexandria database"}, "values": {"sites": {"Sr1": {"Vzz_1e21_V_per_m2": 0.32, "asymmetry": 0.08, "isotope": "87Sr", "quadrupole_coupling_size_MHz": 2.37, "highest_NQR_line_MHz": 0.395}, "Sr2": {"Vzz_1e21_V_per_m2": 0.35, "asymmetry": 0.75, "isotope": "87Sr", "quadrupole_coupling_size_MHz": 2.61, "highest_NQR_line_MHz": 0.415}, "Te1": {"Vzz_1e21_V_per_m2": 4.71, "asymmetry": 0.26}, "Te2": {"Vzz_1e21_V_per_m2": 5.38, "asymmetry": 0.22}, "Se": {"Vzz_1e21_V_per_m2": -2.73, "asymmetry": 0.35}, "S": {"Vzz_1e21_V_per_m2": -1.11, "asymmetry": 0.38, "Vzz_axis": "at 55° to its shortest bond (to Sr)", "isotope": "33S", "quadrupole_coupling_size_MHz": 1.86, "highest_NQR_line_MHz": 0.95}}}, "ground_state": {"method": "r²SCAN+rVV10", "program": "dft", "energy_above_hull_meV_per_atom": 32, "magnetic_order": "none"}, "notes_on_the_results": {"notes": ["By Löwdin's projections, S's p orbital along the axis of Vzz holds 1.64 electrons, and the two across it 1.62 each on average. These counts move charge from anions to cations, so they compare only between sites with like neighbours, and to about 0.03 electron. In our tests an imbalance of under 0.2 electron followed the gradient poorly."]}, "run_times": {"this_property": ["r²SCAN+rVV10 single point with electric field gradients (8 atoms, 128 k-points): 21 s on 4 vCPUs (AMD EPYC).", "r²SCAN+rVV10 single point (8 atoms, 128 k-points): 27 s on 4 vCPUs (AMD EPYC).", "Together these used 3.2 vCPU-minutes."]}}